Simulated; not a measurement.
{"formula": "Hf8Co3Pd", "space_group": "C222", "property": "orbital make-up of the electronic states", "method": {"name": "r²SCAN, with Löwdin's projections of the states", "program": "our DFT code", "known_error": "In our tests on 61 crystals, our DFT code and VASP agreed within 0.05 eV on a centre and 1 point on a share nine times in ten, but another choice of orbitals often changes a share by 10 to 60% of itself, and typically moves a centre by 0.1 eV, or by 0.3 for an early metal's d and 0.7 for a metal's p."}, "notes": ["Our DFT code projects the states on free atoms' orbitals, made orthogonal by Löwdin's method, and our own script averages over energy, so counts and shares are approximate.", "A shell's centre is the mean energy of the middle 80% of its filled states, over all its element's atoms, and its marks are the means around their 10% and 90% points. Its count includes its share of the bonds, so a formally empty shell has one too.", "Energies are from the Fermi level, and states are counted down to −12 eV, or −17 for Hf 5d. A shell may have gaps between its marks, so its centre is a mean and needn't be a level. Weight in a distant band can pull a mark far out, and the centre too.", "Densities of states are of both spins, and are converged to about 5%, except beside narrow peaks and in dips. Those at the Fermi level are averaged over about 0.1 eV, so beside a steep edge they take in its tail.", "The rest of the states lies in shells that aren't named, such as most elements' outer s, or in no orbital, as between the atoms. Most metals' empty p shells aren't projected on, so their neighbours' counts and shares take in part of that weight.", "These states are calculated without spin–orbit coupling, which would split Hf 5d.", "The remaining notes are on the crystal's structure and ground state.", "r²SCAN puts the magnetic metals Cr, Fe and Co too low in energy beside many of their compounds, so one that has been made can seem unstable, most of all where that element is among its competing phases.", "r²SCAN can give a metal moments that are too large, or that the real one lacks, and can choose the wrong order."], "values": {"filled_shells": {"Hf 5d": {"electrons_per_atom": 3.0, "centre_eV": -1.84, "lower_mark_eV": -4.3, "upper_mark_eV": -0.3}, "Co 3d": {"electrons_per_atom": 7.8, "centre_eV": -2.15, "lower_mark_eV": -3.3, "upper_mark_eV": -1.0}, "Pd 4d": {"electrons_per_atom": 9.1, "centre_eV": -4.56, "lower_mark_eV": -5.1, "upper_mark_eV": -2.9}}, "states_at_the_fermi_level_per_eV_per_atom": 0.62, "mean_states_per_eV_per_atom_in_ranges_from_the_fermi_level": {"−1.5 to 0 eV": 1.06, "−0.3 to 0 eV": 0.87, "0 to 0.3 eV": 0.81, "0 to 1.5 eV": 1.01}, "shares_at_the_fermi_level_percent": {"Hf 5d": 67, "Co 3d": 17, "Pd 4d": 2, "the rest": 14}, "states_at_the_fermi_level_per_eV_per_atom_of_its_element": {"Hf 5d": 0.62, "Co 3d": 0.42, "Pd 4d": 0.15}}, "structure": {"cell": {"a": 5.524, "b": 8.954, "c": 8.945}, "sites": [["Hf", "4k", 0.25, 0.25, 0.5816], ["Hf", "4k", 0.25, 0.25, 0.9253], ["Hf", "8l", 0.2451, 0.4225, 0.2406], ["Co", "2a", 0, 0, 0], ["Co", "2b", 0, 0.5, 0], ["Co", "2c", 0.5, 0, 0.5], ["Pd", "2d", 0, 0, 0.5]], "relaxed_in": "r²SCAN", "starting_structure": "a calculated one, made by putting other elements into a structure from the Materials Project or the Crystallography Open Database and relaxing it with the learned potential PET-OMat"}, "ground_state": {"method": "r²SCAN", "program": "our DFT code", "energy_above_hull_meV_per_atom": 81, "magnetic_order": "ferrimagnetic"}, "notes_on_the_results": {"notes": ["Within 1.5 eV of the Fermi level the density of states, per eV and atom and averaged over about 0.1 eV, is highest (1.52) at the lower end of that range. Within 1.5 eV of the Fermi level it is lowest (0.62) at the Fermi level."]}, "run_times": {"this_property": ["Our DFT code, r²SCAN single point with density of states (12 atoms, 256 k-points, 1,568-point k-mesh for the density of states, spin-polarised): 4.7 min on 16 vCPUs (AMD EPYC)."]}}